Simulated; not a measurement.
{"material": "amorphous Ti₀.₈Y₀.₂O₁.₉ on monolayer MoS₂", "family": "amorphous insulators on monolayer channels", "design": {"channel": "MoS2", "host": "Ti", "guest": "Y", "share": 0.2, "nitrogen": 0}, "what": "one periodic stack of amorphous Ti₀.₈Y₀.₂O₁.₉ and monolayer MoS₂, with two interfaces", "formula": "Mo12Ti32Y8H8O80S24", "method": "A stack is periodic, with one perfect trigonal prismatic sheet of 12 formula units between the two faces of a film of the insulator. The film was melted and quenched alone by the learned potential PET-MAD, with every mass set to 25 u, and four hydrogens on each face, which extra anions balance (two H₂O in an oxide). Restraints kept it within 21 Å, the anions apart, and each hydrogen on an anion near its face. That potential, with D3's dispersion, laid the sheet on the film and set the stack's height. Then r²SCAN+rVV10 relaxed its atoms for up to about eight steps at Γ, and r²SCAN at one other k-point lined up the sheet and the film's middle by the potentials at their atoms. The insulator's edges are medians over 6 cells of the glass alone, which PET-MAD quenched and r²SCAN relaxed. They are from PBE0 with 1/ε∞ of exact exchange, in one snapshot of PET-MAD's zero-point and 300 K vibrations. The sheet is cut from the 2H crystal, as r²SCAN+rVV10 relaxes that. Its edges are the free sheet's in HSE06, each moved as spin–orbit coupling moves r²SCAN's. The code is our DFT code, but for the crystal, the spin–orbit shifts and the glass's ε∞, which are VASP's.", "check_against_measurements": {"summary": "This method failed its check, against 20 barriers for holes by photoemission on MoS₂ and WS₂ of one or more layers. A change of insulator was 1.31 eV off (root mean square), where 0.5 was allowed and predicting no change gives 1.28. The values were 1.0 eV off, and the worst, one each of TiO₂ and ZnO, 2.5 eV. Three changes of channel on silica were 0.95 eV off, against 0.57. Six conduction edges by internal photoemission were from 0.4 eV too low to 1.4 eV too high. These figures are from before hydrogen was tethered to the anions in the melt. The channel's gap, which the barrier for electrons subtracts, is unchecked, as are the density, the permittivity and the bonds.", "properties": {}}, "caveats": ["The barriers rest on the dipoles of the film's faces, which the potential and the assumed amount of hydrogen set, and the standard errors leave that out. The potential feels no long-range field, and nothing keeps a film unpolarised. So a stack's barriers are for the film's middle, between faces whose own can differ by 2 eV. An insulator that is grown on a sheet may meet it quite differently, and its screening of the sheet's gap isn't included.", "A stack has a gap if r²SCAN gives it over 0.3 eV at its one k-point. The others are averaged in, and the mean is unsound if they are the majority.", "By our own rule, a cell is partly crystallised if its cations' strongest Bragg peak is over half a perfect crystal's. Glassy ones have 0.15 to 0.4 of it, and some lie between.", "The hybrid's gaps of these glasses can miss those of real films by about 2 eV either way. Silica's is 9.9 eV against a measured 8.9 (Afanas'ev and Stesmans, 2000).", "The quick quench leaves defects in some films, such as molecules of water, or silicon with under four anions."], "against_photoemission": "This very pair wasn't compared. In the check's TiO₂ on monolayer MoS₂, the barrier for holes is within 0.1 eV of one group's measured value. In the check's TiO₂ on multilayer MoS₂, the barrier for holes is 2.49 eV above one group's measured value. Those two groups' measurements conflict by about 2.5 eV, once the calculated change with thickness is allowed for. This design may miss by another amount.", "this_stack": {"electron_barrier_ev": 1.167, "hole_barrier_ev": 1.669, "r2scan_gap_at_one_k_point_ev": 2.107}, "mean_of_all_stacks": {"electron_barrier_ev": 1.047, "hole_barrier_ev": 1.788, "percent_with_a_gap": 100.0}, "partly_crystallised": false, "strongest_bragg_peak_of_the_cations": 0.247, "closest_pair_across_without_hydrogen": {"atoms": "S–O", "angstrom": 2.83}, "hydrogens_on_no_anion": 0, "oxygens_with_two_or_more_hydrogens": 1, "quench_ps": 13.8, "structure_from_learned_potential": {"lattice_angstrom": [[11.0, 0.0, 0.0], [-5.5, 9.526, 0.0], [0.0, 0.0, 25.177]], "sites_fractional": [["Mo", 0.1784, 0.6682, 0.0587], ["S", 0.846, 0.3365, 0.9965], ["S", 0.8457, 0.3361, 0.1201], ["Mo", 0.3448, 0.0022, 0.0585], ["S", 0.012, 0.669, 0.9969], ["S", 0.0121, 0.6687, 0.1205], ["Mo", 0.1783, 0.169, 0.0587], ["S", 0.8458, 0.8361, 0.9966], ["S", 0.8442, 0.8347, 0.1198], ["Mo", 0.3454, 0.5032, 0.0575], ["S", 0.0126, 0.1694, 0.9969], ["S", 0.0121, 0.1705, 0.12], ["Mo", 0.5124, 0.8365, 0.0581], ["S", 0.1784, 0.5029, 0.9964], ["S", 0.1809, 0.5031, 0.1198], ["Mo", 0.5124, 0.3363, 0.0585], ["S", 0.1786, 0.0027, 0.997], ["S", 0.1783, 0.0026, 0.1203], ["Mo", 0.6783, 0.6692, 0.0578], ["S", 0.3451, 0.335, 0.9967], ["S", 0.3457, 0.338, 0.1201], ["Mo", 0.8454, 0.0025, 0.0584], ["S", 0.5123, 0.6703, 0.996], ["S", 0.5112, 0.6695, 0.1194], ["Mo", 0.6799, 0.1695, 0.0579], ["S", 0.3443, 0.835, 0.9972], ["S", 0.3455, 0.836, 0.1201], ["Mo", 0.8459, 0.5023, 0.0585], ["S", 0.5122, 0.1702, 0.997], ["S", 0.5132, 0.1684, 0.1192], ["Mo", 0.0119, 0.8353, 0.0586], ["S", 0.6787, 0.502, 0.9966], ["S", 0.6797, 0.5042, 0.1198], ["Mo", 0.0128, 0.3368, 0.0584], ["S", 0.6795, 0.0028, 0.9964], ["S", 0.6791, 0.0032, 0.1199], ["Ti", 0.2188, 0.2182, 0.741], ["Ti", 0.8481, 0.5713, 0.6797], ["Ti", 0.4894, 0.5079, 0.389], ["O", 0.5245, 0.3194, 0.2256], ["Y", 0.21, 0.1641, 0.617], ["Ti", 0.0856, 0.0983, 0.2702], ["O", 0.8089, 0.7718, 0.3359], ["O", 0.0534, 0.2413, 0.7306], ["O", 0.0726, 0.1026, 0.4518], ["O", 0.8411, 0.7221, 0.4512], ["O", 0.3239, 0.8164, 0.3145], ["O", 0.8216, 0.5257, 0.5101], ["O", 0.3214, 0.7393, 0.495], ["O", 0.654, 0.6486, 0.5439], ["O", 0.0491, 0.47, 0.2151], ["O", 0.6322, 0.669, 0.7824], ["Y", 0.9507, 0.9101, 0.3975], ["O", 0.5652, 0.8322, 0.7164], ["O", 0.6762, 0.2589, 0.5503], ["Ti", 0.1168, 0.4688, 0.4101], ["O", 0.7798, 0.1633, 0.4819], ["O", 0.6226, 0.4683, 0.4118], ["O", 0.4013, 0.6291, 0.5765], ["Ti", 0.3229, 0.9868, 0.3101], ["Y", 0.427, 0.4513, 0.2513], ["O", 0.0995, 0.7873, 0.5161], ["O", 0.3416, 0.2987, 0.6859], ["O", 0.6305, 0.6716, 0.238], ["Ti", 0.1643, 0.7696, 0.7416], ["O", 0.0211, 0.7478, 0.6966], ["O", 0.7246, 0.4119, 0.6343], ["O", 0.2228, 0.5049, 0.8655], ["O", 0.1261, 0.3614, 0.4734], ["O", 0.7046, 0.1755, 0.3656], ["Ti", 0.6808, 0.7845, 0.3023], ["O", 0.4844, 0.0129, 0.8923], ["Ti", 0.4078, 0.7973, 0.5653], ["O", 0.5855, 0.3824, 0.7231], ["Ti", 0.1038, 0.4128, 0.2646], ["Ti", 0.677, 0.5672, 0.4847], ["O", 0.8118, 0.0207, 0.4119], ["Ti", 0.4752, 0.7575, 0.4606], ["Ti", 0.6531, 0.081, 0.4276], ["Ti", 0.4794, 0.5118, 0.5641], ["O", 0.4829, 0.1332, 0.2897], ["Ti", 0.5406, 0.9659, 0.8325], ["O", 0.9627, 0.1644, 0.5371], ["O", 0.3388, 0.3492, 0.4181], ["O", 0.9349, 0.2931, 0.8201], ["O", 0.1812, 0.8882, 0.794], ["O", 0.4421, 0.0047, 0.5327], ["Ti", 0.4931, 0.1862, 0.5267], ["O", 0.9396, 0.612, 0.6094], ["O", 0.1928, 0.2867, 0.2504], ["Ti", 0.8516, 0.1313, 0.3369], ["O", 0.8094, 0.1886, 0.7304], ["O", 0.5459, 0.1632, 0.448], ["O", 0.5378, 0.9364, 0.6207], ["Ti", 0.3219, 0.6556, 0.3281], ["O", 0.8892, 0.4893, 0.7359], ["O", 0.8483, 0.2691, 0.6198], ["O", 0.3456, 0.1788, 0.7815], ["O", 0.4951, 0.9014, 0.4175], ["O", 0.5202, 0.397, 0.5137], ["O", 0.1288, 0.5116, 0.3342], ["O", 0.5218, 0.1441, 0.6869], ["Ti", 0.6647, 0.838, 0.7756], ["O", 0.9802, 0.2809, 0.3924], ["Y", 0.9213, 0.8893, 0.6786], ["O", 0.3123, 0.5647, 0.2655], ["O", 0.5491, 0.6362, 0.4496], ["O", 0.9363, 0.993, 0.2257], ["O", 0.4943, 0.0181, 0.7711], ["O", 0.8574, 0.0357, 0.6396], ["O", 0.4695, 0.7774, 0.8214], ["O", 0.0211, 0.5455, 0.4338], ["Y", 0.5172, 0.5391, 0.7134], ["O", 0.1844, 0.0078, 0.2756], ["Ti", 0.4984, 0.9519, 0.6907], ["O", 0.2694, 0.3338, 0.5466], ["O", 0.3292, 0.4684, 0.7647], ["O", 0.7237, 0.0069, 0.8231], ["Y", 0.5406, 0.256, 0.3675], ["O", 0.251, 0.7777, 0.5991], ["Ti", 0.931, 0.2099, 0.6652], ["O", 0.0893, 0.1429, 0.8133], ["Ti", 0.5398, 0.3079, 0.6509], ["O", 0.7195, 0.9642, 0.3033], ["O", 0.5827, 0.8659, 0.517], ["O", 0.3362, 0.0534, 0.3763], ["Ti", 0.9236, 0.1372, 0.7844], ["O", 0.0046, 0.0773, 0.3344], ["O", 0.0927, 0.822, 0.4153], ["Ti", 0.9832, 0.6795, 0.462], ["O", 0.1862, 0.6307, 0.7712], ["O", 0.3145, 0.8508, 0.6976], ["Ti", 0.8296, 0.3309, 0.7752], ["O", 0.7542, 0.664, 0.6844], ["Ti", 0.8414, 0.4297, 0.5687], ["O", 0.9311, 0.2431, 0.2829], ["O", 0.661, 0.2744, 0.8061], ["O", 0.1057, 0.2981, 0.6261], ["O", 0.3053, 0.1257, 0.4926], ["O", 0.1294, 0.0638, 0.7012], ["O", 0.4198, 0.1996, 0.5965], ["Ti", 0.0909, 0.3415, 0.5544], ["O", 0.0731, 0.9314, 0.6066], ["Ti", 0.9483, 0.1756, 0.4557], ["O", 0.4724, 0.4006, 0.3266], ["Y", 0.7251, 0.0759, 0.5659], ["O", 0.5126, 0.6653, 0.3375], ["O", 0.5179, 0.4732, 0.6279], ["Ti", 0.308, 0.5912, 0.8049], ["O", 0.8527, 0.9495, 0.7531], ["Ti", 0.0931, 0.7819, 0.5883], ["Ti", 0.2481, 0.2502, 0.4753], ["Y", 0.3061, 0.9353, 0.4549], ["O", 0.315, 0.6013, 0.4036], ["Ti", 0.5122, 0.2051, 0.7596], ["O", 0.0124, 0.4534, 0.5503], ["H", 0.8725, 0.0288, 0.2218], ["H", 0.5477, 0.2971, 0.1914], ["H", 0.703, 0.6951, 0.2119], ["H", 0.5078, 0.2368, 0.2508], ["H", 0.1311, 0.4209, 0.8643], ["H", 0.2402, 0.9905, 0.7921], ["H", 0.0903, 0.067, 0.8321], ["H", 0.4044, 0.9572, 0.9146]]}, "structure_after_r2scan": {"lattice_angstrom": [[11.0, 0.0, 0.0], [-5.5, 9.526, 0.0], [0.0, 0.0, 25.177]], "sites_fractional": [["Mo", 0.1865, 0.6832, 0.0546], ["S", 0.855, 0.3516, 0.9916], ["S", 0.8543, 0.3506, 0.1161], ["Mo", 0.3532, 0.0173, 0.0541], ["S", 0.0206, 0.6839, 0.9923], ["S", 0.0201, 0.6833, 0.1166], ["Mo", 0.1872, 0.1844, 0.0545], ["S", 0.8549, 0.8513, 0.9917], ["S", 0.8526, 0.8493, 0.1157], ["Mo", 0.3539, 0.5184, 0.0531], ["S", 0.0213, 0.1846, 0.9921], ["S", 0.0204, 0.1849, 0.1163], ["Mo", 0.5211, 0.8515, 0.0536], ["S", 0.1865, 0.5179, 0.9918], ["S", 0.1889, 0.5176, 0.1159], ["Mo", 0.5208, 0.3516, 0.0541], ["S", 0.1868, 0.0177, 0.9923], ["S", 0.1869, 0.0174, 0.1165], ["Mo", 0.6871, 0.6843, 0.0533], ["S", 0.3536, 0.3504, 0.992], ["S", 0.3544, 0.3534, 0.1162], ["Mo", 0.8543, 0.0175, 0.054], ["S", 0.5207, 0.6851, 0.9911], ["S", 0.5203, 0.6846, 0.1153], ["Mo", 0.6887, 0.1847, 0.0534], ["S", 0.3518, 0.8491, 0.9928], ["S", 0.3543, 0.8508, 0.1162], ["Mo", 0.854, 0.5172, 0.0541], ["S", 0.5208, 0.1854, 0.9923], ["S", 0.5219, 0.1834, 0.1149], ["Mo", 0.0205, 0.8505, 0.0543], ["S", 0.6873, 0.517, 0.9918], ["S", 0.6877, 0.5187, 0.1159], ["Mo", 0.0212, 0.3515, 0.0541], ["S", 0.6883, 0.0178, 0.9916], ["S", 0.6878, 0.0178, 0.1159], ["Ti", 0.2188, 0.2136, 0.7434], ["Ti", 0.8474, 0.5678, 0.6805], ["Ti", 0.4874, 0.5002, 0.3899], ["O", 0.5039, 0.3059, 0.2238], ["Y", 0.2068, 0.1603, 0.6191], ["Ti", 0.0836, 0.0948, 0.2718], ["O", 0.8029, 0.7645, 0.3386], ["O", 0.0527, 0.238, 0.7328], ["O", 0.0701, 0.0982, 0.4537], ["O", 0.8379, 0.7171, 0.453], ["O", 0.3203, 0.8108, 0.3156], ["O", 0.8167, 0.5192, 0.511], ["O", 0.3191, 0.7379, 0.4963], ["O", 0.6495, 0.6426, 0.5444], ["O", 0.0473, 0.4593, 0.2146], ["O", 0.6341, 0.6675, 0.7844], ["Y", 0.9474, 0.9053, 0.3993], ["O", 0.5674, 0.8293, 0.7174], ["O", 0.6724, 0.2522, 0.5526], ["Ti", 0.1129, 0.4638, 0.4114], ["O", 0.7804, 0.1613, 0.484], ["O", 0.6198, 0.4603, 0.4142], ["O", 0.3989, 0.6267, 0.575], ["Ti", 0.3206, 0.9825, 0.3112], ["Y", 0.4255, 0.4489, 0.2544], ["O", 0.0963, 0.7836, 0.5178], ["O", 0.341, 0.2939, 0.6878], ["O", 0.6283, 0.6643, 0.239], ["Ti", 0.1642, 0.7633, 0.741], ["O", 0.0219, 0.7452, 0.6965], ["O", 0.7215, 0.4112, 0.6348], ["O", 0.2096, 0.4963, 0.8645], ["O", 0.1236, 0.3573, 0.4752], ["O", 0.7024, 0.1679, 0.3683], ["Ti", 0.6761, 0.777, 0.3038], ["O", 0.478, 0.0185, 0.8894], ["Ti", 0.4059, 0.7967, 0.5661], ["O", 0.5847, 0.3799, 0.7243], ["Ti", 0.1015, 0.4061, 0.2654], ["Ti", 0.6737, 0.5596, 0.4854], ["O", 0.8096, 0.0159, 0.4143], ["Ti", 0.4727, 0.7529, 0.462], ["Ti", 0.6521, 0.0728, 0.43], ["Ti", 0.4757, 0.5073, 0.5652], ["O", 0.4807, 0.1287, 0.2912], ["Ti", 0.5373, 0.9612, 0.8332], ["O", 0.9629, 0.1608, 0.5397], ["O", 0.3338, 0.3448, 0.419], ["O", 0.9341, 0.291, 0.8223], ["O", 0.1858, 0.8798, 0.7949], ["O", 0.4356, 0.999, 0.5353], ["Ti", 0.4898, 0.1804, 0.5277], ["O", 0.9395, 0.6067, 0.6106], ["O", 0.1929, 0.2831, 0.2535], ["Ti", 0.8496, 0.1244, 0.3385], ["O", 0.8077, 0.1849, 0.7329], ["O", 0.5425, 0.154, 0.4505], ["O", 0.5383, 0.9329, 0.6218], ["Ti", 0.3164, 0.649, 0.3296], ["O", 0.8892, 0.4854, 0.736], ["O", 0.8492, 0.2692, 0.6217], ["O", 0.3453, 0.1732, 0.7831], ["O", 0.4929, 0.8944, 0.4178], ["O", 0.515, 0.3915, 0.515], ["O", 0.1238, 0.5051, 0.3355], ["O", 0.5227, 0.1427, 0.688], ["Ti", 0.6643, 0.8352, 0.7774], ["O", 0.9778, 0.2748, 0.3939], ["Y", 0.9207, 0.8868, 0.6808], ["O", 0.3072, 0.5587, 0.2665], ["O", 0.5448, 0.6298, 0.4498], ["O", 0.937, 0.9927, 0.2259], ["O", 0.4989, 0.016, 0.7709], ["O", 0.8586, 0.0355, 0.642], ["O", 0.4642, 0.7726, 0.8215], ["O", 0.0166, 0.5401, 0.4352], ["Y", 0.5177, 0.5376, 0.7151], ["O", 0.1809, 0.0031, 0.2778], ["Ti", 0.5007, 0.9502, 0.692], ["O", 0.2665, 0.3285, 0.5482], ["O", 0.3307, 0.4668, 0.7666], ["O", 0.7212, 0.0031, 0.8252], ["Y", 0.5417, 0.2489, 0.369], ["O", 0.2494, 0.7756, 0.6006], ["Ti", 0.9314, 0.2095, 0.6674], ["O", 0.0917, 0.1444, 0.815], ["Ti", 0.5362, 0.3046, 0.652], ["O", 0.716, 0.9567, 0.3059], ["O", 0.5819, 0.8669, 0.5172], ["O", 0.3357, 0.0481, 0.3777], ["Ti", 0.9235, 0.1345, 0.7865], ["O", 0.001, 0.071, 0.3363], ["O", 0.0901, 0.8182, 0.4169], ["Ti", 0.9809, 0.6761, 0.4634], ["O", 0.1819, 0.6203, 0.7688], ["O", 0.3166, 0.8482, 0.6983], ["Ti", 0.8299, 0.3289, 0.777], ["O", 0.7544, 0.6617, 0.6864], ["Ti", 0.8381, 0.425, 0.5699], ["O", 0.9298, 0.2362, 0.2845], ["O", 0.6613, 0.2737, 0.8072], ["O", 0.1055, 0.2968, 0.6283], ["O", 0.3032, 0.121, 0.4934], ["O", 0.1291, 0.0594, 0.7035], ["O", 0.4166, 0.1967, 0.5979], ["Ti", 0.089, 0.3386, 0.5562], ["O", 0.0704, 0.9278, 0.6087], ["Ti", 0.9469, 0.1724, 0.4577], ["O", 0.4745, 0.3937, 0.3283], ["Y", 0.727, 0.074, 0.568], ["O", 0.5062, 0.6539, 0.3377], ["O", 0.5147, 0.4719, 0.6297], ["Ti", 0.3033, 0.5864, 0.8057], ["O", 0.8526, 0.9486, 0.7552], ["Ti", 0.0909, 0.7787, 0.5901], ["Ti", 0.2459, 0.2462, 0.477], ["Y", 0.3049, 0.9307, 0.456], ["O", 0.309, 0.5985, 0.405], ["Ti", 0.513, 0.2033, 0.7606], ["O", 0.0083, 0.4485, 0.5507], ["H", 0.8736, 0.0291, 0.2216], ["H", 0.5207, 0.2782, 0.1893], ["H", 0.7017, 0.6863, 0.2134], ["H", 0.496, 0.2297, 0.25], ["H", 0.1147, 0.4167, 0.8611], ["H", 0.2388, 0.9825, 0.7925], ["H", 0.1012, 0.0817, 0.8391], ["H", 0.3903, 0.9685, 0.9085]]}, "definitions": "The barrier for holes is the channel's valence edge less the insulator's, and that for electrons is the insulator's conduction edge less the channel's. By our own rule, the glass's valence edge passes over one filled level for every 20 anions, which in oxides usually puts it 0.2 to 0.7 eV under the highest, and with nitrogen can put it further. Its conduction edge passes over up to as many empty levels that are spread over fewer than ten atoms.", "run_times": ["r²SCAN and HSE06 on the channel in our DFT code, 2 runs (3 to 12 atoms): 8 to 30 s each on 16 vCPUs (AMD EPYC, Intel Xeon).", "melt, quench and vibrations of the glass with PET-MAD, 6 runs (116 atoms): 1,840 to 1,941 s each on 4 vCPUs (AMD EPYC).", "r²SCAN relaxation of the glass in our DFT code, 6 runs (116 atoms): 172 to 366 s each on 16 vCPUs (AMD EPYC).", "levels of the glass in our DFT code, once with HSE06 and twice with dielectric-dependent PBE0, 6 runs (116 atoms): 298 to 775 s each on 16 vCPUs (AMD EPYC, Intel Xeon).", "melt and quench of the film with PET-MAD, 16 runs (128 atoms): 1,854 to 2,181 s each on 4 vCPUs (AMD EPYC).", "relaxation of the sheet on the film with PET-MAD and D3, 16 runs (164 atoms): 467 to 1,077 s each on 4 vCPUs (AMD EPYC).", "r²SCAN+rVV10 relaxation of the stack in our DFT code, 16 runs (164 atoms): 61 to 167 s each on 16 vCPUs (AMD EPYC, Intel Xeon)."]}